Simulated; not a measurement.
{"formula": "FeRhPt6", "space_group": "P4/mmm", "property": "Bader charges", "method": {"name": "r²SCAN, with Bader's analysis of the density", "program": "our DFT code", "known_error": "In our tests on over 100 crystals, our DFT code's and VASP's mean charges of an element differed by 0.01 e in the median, and by about 0.3 e at most, in perchlorates, where our DFT code's match a calculation with all the electrons."}, "notes": ["A Bader charge is not an oxidation state: in a salt it's usually smaller, and in an alloy it also counts how the atoms share the space.", "Our own script averages the atoms' charges, and gives any maximum of the density on a bond between two like atoms of a non-metal or metalloid to those atoms.", "Electrons between the atoms, as in an electride, count as an atom's unless the density has a maximum there.", "The values leave out spin–orbit coupling.", "The remaining notes are on the crystal's structure and ground state.", "r²SCAN puts the magnetic metals Cr, Fe and Co too low in energy beside many of their compounds, so one that has been made can seem unstable, most of all where that element is among its competing phases.", "The magnetic orders were compared without spin–orbit coupling, which is strong on Rh, and can change which is lowest.", "r²SCAN can give a metal moments that are too large, or that the real one lacks, and can choose the wrong order."], "structure": {"cell": {"a": 5.529, "c": 3.884}, "sites": [["Fe", "1a", 0, 0, 0], ["Rh", "1c", 0.5, 0.5, 0], ["Pt", "2f", 0, 0.5, 0], ["Pt", "4k", 0.2473, 0.2473, 0.5]], "relaxed_in": "r²SCAN", "starting_structure": "a calculated one from the Alexandria database"}, "values": {"mean_charges_e": {"Fe": 1.03, "Rh": 0.28, "Pt": -0.22}, "mean_basin_volumes_Å3": {"Fe": 9.6, "Rh": 13.4, "Pt": 16.0}}, "ground_state": {"method": "r²SCAN", "program": "our DFT code", "energy_above_hull_meV_per_atom": 32, "magnetic_order": "ferromagnetic"}, "run_times": {"this_property": ["Our DFT code, r²SCAN single point with Bader charges (8 atoms, 784 k-points, spin-polarised): 95 s on 4 vCPUs (AMD EPYC)."]}}